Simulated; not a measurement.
{"formula": "CuSO4", "space_group": "Pnma", "property": "relaxed structure and ground state", "method": {"name": "LAK", "program": "VASP 6.6.1", "in_general": "The crystal is relaxed with density functional theory in VASP, a plane-wave PAW code, using LAK, a meta-GGA functional, with spin. DFT starts from a learned potential's guess (PET-MAD or PET-OMat) where that lies near the starting structure, and from the starting structure too where the guess goes far. A few collinear magnetic orders are tried wherever a moment survives, and the relaxation keeps the starting symmetry unless such an order lowers it. All this is at 0 K, for perfectly ordered crystals, without zero-point energy, spin–orbit coupling, a Hubbard U or long-range dispersion forces. VASP gives the energies, forces and stresses, and our own optimiser moves the atoms and the cell, with the stress corrected for the finite cutoff."}, "caution": "Some of these results are doubtful; see the notes after them.", "structure": {"cell": {"a": 8.452, "b": 6.701, "c": 4.865}, "sites": [["Cu", "4a", 0, 0, 0], ["S", "4c", 0.183, 0.25, 0.4515], ["O", "4c", 0.1323, 0.25, 0.7373], ["O", "4c", 0.3634, 0.25, 0.4337], ["O", "8d", 0.1314, 0.0661, 0.3125]], "relaxed_in": "LAK", "starting_structure": "a measured one from the Crystallography Open Database", "before_relaxation": {"space_group": "Pnma", "cell": {"a": 8.409, "b": 6.709, "c": 4.833}, "sites": [["Cu", "4a", 0, 0, 0], ["S", "4c", 0.1836, 0.25, 0.4498], ["O", "4c", 0.1293, 0.25, 0.7353], ["O", "4c", 0.3646, 0.25, 0.4385], ["O", "8d", 0.1328, 0.0674, 0.3083]]}}, "values": {"volume_Å3_per_atom": 11.48, "density_g_per_cm3": 3.85, "formation_energy_eV_per_atom": -1.316, "band_gap_eV": 1.37, "least_direct_gap_eV": 1.51, "magnetic_order": "antiferromagnetic", "net_spin_moment_μB_per_formula_unit": 0.0, "largest_atomic_spin_moment_μB": 0.75}, "measured": ["Measured at an unlisted temperature: a = 8.409 Å, b = 6.709 Å and c = 4.833 Å (Wildner and Giester, Mineralogy and Petrology, 1988; COD 9009830). The relaxed volume is 1.1% larger. In the measured cell, the relaxed fractional coordinates put every atom within 0.03 Å of its measured place."], "notes_on_the_results": {"notes": ["Relaxed CuSO₄: space group Pnma, 24 atoms in the primitive cell, 11.48 Å³ per atom, 3.85 g/cm³", "Neighbours: Cu has 6 O (2 at 1.93, 2 at 2.06 and 2 at 2.39 Å) [CuO₆ octahedron, uneven bonds, angles 77 to 103°]. S has 4 O (1 at 1.46, 2 at 1.47 and 1 at 1.53 Å). O1 has 1 S at 1.46 Å and 2 Cu at 2.39 Å. O2 has 1 S at 1.53 Å and 2 Cu at 2.06 Å. O3 has 1 S at 1.47 Å and 1 Cu at 1.93 Å (S–O–Cu 136°). The shortest Cu–Cu distance is 3.35 Å.", "Formation energy: −1.316 eV per atom, from fcc Cu (space group Fm-3m), orthorhombic S₈ (space group Fddd) and O₂ molecules.", "Magnetism: antiferromagnetic, with no net moment. Spins are opposed in all of the Cu–Cu pairs at 3.35 Å. The spins form alternating (010) layers, 3.4 Å apart. The moments within atomic spheres, whose radii are about 0.4 of each atom's shortest bond and so grow with it, are Cu ±0.75 μB.", "This is the lowest state found from 13 collinear starts. On the structure relaxed from parallel spins, rougher runs with fewer k-points give the states these energies in meV per Cu, by the share of Cu–Cu pairs that are opposed: half at 3.35 Å and 2/3 at 4.87 Å, −11.2; half at 3.35 Å and 1/3 at 4.87 Å, −11.0; this order (all at 3.35 Å and none at 4.87 Å), −10.3; all at 3.35 Å and 2/3 at 4.87 Å, −10.2; parallel, 0. With the full k-points, and relaxed only where that promised a gain, this state lies 10.3 meV per Cu below parallel spins. This order promised next to none, so its structure is the one to which the parallel start relaxed. The order that is lowest in the list has no final run to set against this one, so the pattern of the opposed spins is in doubt. The list leaves out further states, from −7.4 up.", "Band gap (LAK): 1.37 eV, indirect, from a point near k = (0, 0, 0.43) to the zone-boundary point k = (0, 0.5, 0). The least direct gap is 1.51 eV, at Γ. Here k is in the reciprocal axes of the conventional cell."], "on_the_method": {"caveats": ["This order promised next to none, so its structure is the one to which the parallel start relaxed. The order that is lowest in the list has no final run to set against this one, so the pattern of the opposed spins is in doubt."]}}, "run_times": {"this_calculation": ["VASP, LAK single point, 11 runs (light settings): from 3.2 min (24 atoms, 24 k-points) to 21 min (48 atoms, 12 k-points, spin-polarised) on 4 vCPUs, summing to 2.5 h.", "VASP, LAK single point, 11 runs (spin-polarised): from 2.9 min (24 atoms, 24 k-points, light settings) to 29 min (48 atoms, 40 k-points) on 16 vCPUs, summing to 2.3 h.", "The learned potential PET-OMat, finite-difference Hessian to precondition DFT's relaxation, 2 runs: 13 s (24 atoms) and 21 s (48 atoms) on 4 vCPUs (AMD EPYC).", "VASP, LAK relaxation, 3 runs (spin-polarised): from 19 min (24 atoms, 24 k-points, 7 steps) to 41 min (48 atoms, 12 k-points, 3 steps) on 16 vCPUs, summing to 81 min.", "VASP, LAK single point with band energies (24 atoms, 80 k-points, bands at 141 k-points, spin-polarised): 80 min on 16 vCPUs (AMD EPYC).", "Together these used 90 vCPU-hours."]}}